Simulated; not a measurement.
{"formula": "Ba4TiSb4", "space_group": "P4_2/nmc", "property": "point defect", "of": {"defect": "Al on Ti's site"}, "method": {"name": "HSE06 supercell at one k-point, with the atoms held where r²SCAN+rVV10 left them after a search in PBEsol, and corrected for its size", "program": "VASP 6.6.1, with our DFT code for the band gap and the permittivities, and pydefect 0.10.1 for the correction", "known_error": "Only two deep acceptors' levels were checked, which were 0.06 and 0.13 eV deeper than measured; it binds localised holes less deeply than our study in r²SCAN, by up to 2 eV in the widest gaps."}, "notes": ["Charges from +1 to −1 were calculated, in a supercell of 54 atoms whose images lie 10.0 Å apart. There, at one mean-value k-point, away from Γ, VASP relaxed nine defect structures with PBEsol, and then, with r²SCAN+rVV10, the best at each charge that the defect held. A relaxation stops, often at its first step in the second functional, once it is predicted to gain under 4 meV more in the first or 8 meV in the second, and that gain is counted. One that runs out of steps may have up to 50 meV left. The size correction (after Kumagai and Oba) uses a static permittivity of 16.5 to 17.0 by axis.", "The remaining notes are on the crystal's structure and ground state.", "Without spin–orbit coupling, a narrow gap in r²SCAN+rVV10 of a compound of Sb, Te, Hg or Tl can be too wide as well as too narrow.", "With spin–orbit coupling a gap in r²SCAN+rVV10 is usually too narrow, so it needn't be nearer the real one than the gap without."], "caution": "Some of these results are doubtful; see the notes after them.", "values": {"stable_charges": null, "transition_levels": null}, "structure": {"origin_choice": 2, "cell": {"a": 9.975, "c": 7.267}, "sites": [["Ba", "8g", 0.25, 0.0228, 0.5653], ["Ti", "2a", 0.75, 0.25, 0.75], ["Sb", "8g", 0.25, 0.5249, 0.0484]], "relaxed_in": "r²SCAN+rVV10", "starting_structure": "a calculated one from the Alexandria database"}, "ground_state": {"method": "r²SCAN+rVV10", "program": "our DFT code", "energy_above_hull_meV_per_atom": 17, "magnetic_order": "none"}, "notes_on_the_results": {"notes": ["VASP then ran HSE06 on four of the defect's structures and on the perfect cell, with the atoms held. Those are the states that were stable in r²SCAN or might become so, and the hybrid hasn't tested any other charge. The valence-band top is the perfect cell's highest level, moved by r²SCAN's step from its k-point to the true top, and the gap of 1.1 eV is HSE06's by our DFT code. These values leave out spin–orbit coupling, which narrows the ground state's gap by 0.15 eV.", "Its levels in HSE06 aren't settled, since not every run finished soundly.", "Counting from the valence-band top, the study from r²SCAN+rVV10's energies, in the same gap, has (0/−1) at 0.12 eV. That study's energy at a charge of 0 isn't plain r²SCAN's, whose self-interaction tends to spread a carrier. The trapped hole's energy is taken from its orbital, as calculated in the same structure without that carrier.", "These further numbers aren't settled. By HSE06's own states, at +1, 0 and −1, (0/−1) lies 0.07 eV above the valence-band top.", "The remaining notes are on the crystal's structure and ground state.", "Another structure of this formula, one built by analogy with a form of Ba₄TiAs₄, in space group P-43n, lies 17 meV per atom below the crystal."]}, "run_times": {"this_property": ["Our DFT code, r²SCAN single point, 2 runs (18 atoms): 16 s (16 k-points) and 27 s (54 k-points) on 4 vCPUs (AMD EPYC).", "Our DFT code, r²SCAN single point with band energies, 3 runs (18 atoms, 54 k-points): from 12 s (bands at 9 k-points) to 19 s (bands at 38 k-points) on 16 vCPUs (AMD EPYC), summing to 43 s.", "Our DFT code, HSE06 single point with band energies (18 atoms, 36 k-points, bands at 5 k-points): 5.9 min on 32 vCPUs (Intel Xeon).", "Our DFT code, r²SCAN single point with band energies (18 atoms, 36 k-points, bands at 4 k-points): 32 s on 4 vCPUs (Intel Xeon).", "Our DFT code, r²SCAN DFPT Γ-point phonons, permittivity and Born charges with their ground state (18 atoms, 54 k-points, further k-points of its own for the field's response): 1.8 min on 16 vCPUs (AMD EPYC).", "pydefect, finite-size charge corrections, 13 runs: 1 to 3 s each on 4 vCPUs, summing to 28 s.", "Its runs, timed or not, include those on the perfect crystal, and the semilocal search for the defect's structures."]}}